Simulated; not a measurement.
{"formula": "VAl3", "space_group": "I4/mmm", "property": "relaxed structure and ground state", "method": {"name": "BEEF-vdW", "program": "VASP 6.6.1", "in_general": "The crystal is relaxed with density functional theory in VASP, a plane-wave PAW code, using BEEF-vdW, a nonlocal van der Waals functional that was trained on molecules, solids and surfaces, with spin. DFT starts from a learned potential's guess (PET-MAD or PET-OMat) where that lies near the starting structure, and from the starting structure too where the guess goes far. A few collinear magnetic orders are tried wherever a moment survives, and the relaxation keeps the starting symmetry unless such an order lowers it. All this is at 0 K, for perfectly ordered crystals, without zero-point energy, spin–orbit coupling or a Hubbard U. VASP gives the energies, forces and stresses, and our own optimiser moves the atoms and the cell, with the stress corrected for the finite cutoff."}, "structure": {"cell": {"a": 3.764, "c": 8.298}, "sites": [["V", "2a", 0, 0, 0], ["Al", "2b", 0, 0, 0.5], ["Al", "4d", 0, 0.5, 0.25]], "relaxed_in": "BEEF-vdW", "starting_structure": "a calculated one from the Materials Project", "before_relaxation": {"space_group": "I4/mmm", "cell": {"a": 3.741, "c": 8.238}, "sites": [["V", "2a", 0, 0, 0], ["Al", "2b", 0, 0, 0.5], ["Al", "4d", 0, 0.5, 0.25]]}}, "values": {"volume_Å3_per_atom": 14.7, "density_g_per_cm3": 3.73, "formation_energy_eV_per_atom": -0.304, "band_gap_eV": 0.0, "magnetic_order": "none"}, "notes_on_the_results": {"notes": ["Relaxed VAl₃: space group I4/mmm, 4 atoms in the primitive cell, 14.70 Å³ per atom, 3.73 g/cm³", "Neighbours: V has 12 Al (4 at 2.66 and 8 at 2.80 Å) [cuboctahedron]. Al1 has 4 V at 2.66 Å and 8 Al at 2.80 Å [cuboctahedron]. Al2 has 8 Al (4 at 2.66 and 4 at 2.80 Å) and 4 V at 2.80 Å [cuboctahedron]. The shortest V–V distance is 3.76 Å.", "Formation energy: −0.304 eV per atom, from bcc V (space group Im-3m) and fcc Al (space group Fm-3m).", "Magnetism: no moments. No lower state came from starting with parallel spins.", "Band gap (BEEF-vdW): none, as the valence and conduction bands overlap, by at least 0.14 eV. The density of states at the Fermi level, averaged over about 0.1 eV, is 0.20 per eV per atom."]}, "run_times": {"this_calculation": ["VASP, BEEF-vdW single point, 3 runs (4 atoms, light settings): from 21 s (75 k-points, spin-polarised) to 38 s (400 k-points, spin-polarised) on 16 vCPUs (AMD EPYC), summing to 88 s.", "The learned potential PET-OMat, finite-difference Hessian to precondition DFT's relaxation, 3 runs (4 atoms): 11 to 14 s each on 4 vCPUs (AMD EPYC), summing to 38 s.", "VASP, BEEF-vdW relaxation, 3 runs (4 atoms): from 31 s (400 k-points, 3 steps) to 90 s (2,025 k-points, 3 steps) on 16 vCPUs (AMD EPYC), summing to 2.8 min.", "VASP, BEEF-vdW single point with band energies (4 atoms, 864 k-points, bands at 816 k-points): 70 s on 16 vCPUs (AMD EPYC).", "Together these used 89 vCPU-minutes."]}}